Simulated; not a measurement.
{"formula": "Zr2CoNi", "space_group": "P2_1/m", "property": "relaxed structure and formation energy", "method": {"name": "r²SCAN", "program": "dft", "known_error": "On magnetic metals in our tests, it missed measured formation enthalpies by 0.08 eV per atom and volumes by 2% on average. Its competing phases and elements may have used any of our builds. Put on one zero, their energies agreed within 0.13 meV per atom in nine of ten, but about one magnetic run in fifty ended in another state."}, "notes": ["A learned potential took the relaxation's first steps, and DFT finished it. No distortion of lower symmetry was looked for, except any that an order of spins or orbitals brings, so the crystal may be unstable against one.", "The hull is built from a list of measured and predicted phases of these elements, in the same method. Most of those were relaxed by a learned potential and then loosely by DFT, which in a few left the potential's cell as it was.", "In our tests the cohesive energies of 22 transition metals missed by 0.4 eV per atom on average, and a compound carries its elements' errors in proportion.", "The states at the Fermi level are averaged over about 0.1 eV.", "A label such as Zr1 counts that element's sites, in the structure's order.", "The formation energy is relative to ω-Zr (lower in r²SCAN than its usual form), ferromagnetic fcc Co (lower in r²SCAN than its usual form) and ferromagnetic fcc Ni.", "r²SCAN puts the magnetic metals Cr, Fe and Co too low in energy beside many of their compounds, so one that has been made can seem unstable, most of all where that element is among its competing phases. In our tests, the formation energies of CoSb, Co₂P, Zr₂Co, HfCo₂, FeGe, FeSi and Cr₃Si lay about 0.1 to 0.2 eV per atom above measured ones, but those of Pt's alloys with Cr or Fe (CrPt₃, FePt, FePt₃ and Fe₃Pt) lay about as far below.", "r²SCAN can give a metal moments that are too large, or that the real one lacks, and can choose the wrong order."], "values": {"formation_energy_eV_per_atom": -0.33, "energy_above_hull_meV_per_atom": 57, "cohesive_energy_eV_per_atom": 5.52, "band_gap_eV": 0.0, "states_at_fermi_level_per_eV_per_atom": 0.86, "unenhanced_sommerfeld_coefficient_mJ_per_K2_per_mol_of_atoms": 2.02, "density_g_per_cm3": 7.62, "volume_Å3_per_atom": 16.35, "magnetic_order": "antiferromagnetic", "kind_of_order_is_decided_in_this_method": true, "net_moment_μB_per_formula_unit": 0.0, "dimensions_of_bonding": 3, "is_polar": false, "nearest_neighbours_Å": {"Zr–Co": 2.63, "Zr–Ni": 2.66}, "neighbours": {"Zr1": "4 Co (2 at 2.66, 1 at 2.73 and 1 at 2.78 Å), 3 Ni (2 at 2.68 and 1 at 2.74 Å) and 8 Zr at 3.17 to 3.46 Å", "Zr2": "3 Co (2 at 2.63 and 1 at 2.75 Å), 4 Ni (2 at 2.66, 1 at 2.72 and 1 at 2.77 Å) and 8 Zr at 3.17 to 3.44 Å", "Co": "7 Zr at 2.63 to 2.78 Å and 4 Ni (2 at 2.66, 1 at 3.16 and 1 at 3.23 Å)", "Ni": "7 Zr at 2.66 to 2.77 Å and 4 Co (2 at 2.66, 1 at 3.16 and 1 at 3.23 Å)"}, "lowest_mixture_of_other_formulas": [{"formula": "ZrCo", "space_group": "Pm-3m", "share_of_atoms": 0.5, "formation_energy_eV_per_atom": -0.318, "structure_is_from": "the Materials Project"}, {"formula": "ZrNi", "space_group": "Cmcm", "share_of_atoms": 0.5, "formation_energy_eV_per_atom": -0.456, "structure_is_from": "the Materials Project"}], "energy_above_that_mixture_meV_per_atom": 57}, "structure": {"cell": {"a": 5.234, "b": 4.103, "c": 6.396, "beta": 107.71}, "sites": [["Zr", "2e", 0.2208, 0.25, 0.433], ["Zr", "2e", 0.2225, 0.25, 0.9291], ["Co", "2e", 0.6732, 0.25, 0.2903], ["Ni", "2e", 0.6672, 0.25, 0.7941]], "relaxed_in": "r²SCAN", "before_relaxation": {"source": "a calculated one from the Alexandria database", "space_group": "P2_1/m", "cell": {"a": 5.233, "b": 4.067, "c": 6.586, "beta": 108.43}, "sites": [["Zr", "2e", 0.2182, 0.25, 0.4324], ["Zr", "2e", 0.2206, 0.25, 0.9271], ["Co", "2e", 0.6722, 0.25, 0.2907], ["Ni", "2e", 0.6672, 0.25, 0.7937]]}}, "notes_on_the_results": {"notes": ["Another structure of this formula, one from the Materials Project in space group Amm2, lies 9 meV per atom below the crystal. That structure has a formation energy of −0.340 eV per atom and 16.4 Å³ per atom, and is listed with 4 atoms in its primitive cell. On its own mesh of k-points, that structure's gap is zero in r²SCAN."]}, "run_times": {"relaxation_and_ground_state": ["The learned potential PET-OMat, first guess at the structure, which DFT may not use (8 atoms): 8 s on 4 vCPUs (AMD EPYC).", "r²SCAN single point, 25 runs (8 atoms): from 10 s (240 k-points, light settings) to 47 s (240 k-points, spin-polarised, light settings) on 4 vCPUs (AMD EPYC), summing to 12 min.", "r²SCAN single point, 9 runs: from 10 s (8 atoms, 648 k-points) to 57 s (16 atoms, 144 k-points, spin-polarised, light settings) on 16 vCPUs (AMD EPYC), summing to 4.1 min.", "r²SCAN relaxation, 3 runs (8 atoms): from 13 s (294 k-points, 6 steps) to 1.7 min (648 k-points, spin-polarised, 7 steps) on 16 vCPUs (AMD EPYC), summing to 2.1 min.", "r²SCAN single point with band energies (8 atoms, 648 k-points, bands at 442 k-points, spin-polarised): 62 s on 16 vCPUs (AMD EPYC).", "Together these used 2.7 vCPU-hours."]}}